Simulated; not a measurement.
{"formula": "Pt2NiIn", "space_group": "I4/mmm", "property": "optical response and colour of a metal", "method": {"name": "r²SCAN", "program": "dft", "known_error": "In our tests on 21 metals, its reflectance near 633 nm missed the measured one by 4 percentage points in the median, but by 19 to 28 in copper, TiN and AuAl₂, and in an earlier test by 38 in VN."}, "notes": ["The spectrum is that of independent particles, without local fields or spin–orbit coupling. The free electrons' damping isn't calculated, but taken as 0.1 eV. The transitions between bands are smeared by 0.1 eV, and their lifetimes, which would smooth peaks and dips, are left out.", "A reflectance is a flat surface's at normal incidence, and the colour is that of its mirror reflection in daylight. They and ε are means over polarisations. The film is free-standing and has that mean ε, and the sunlight is AM1.5G. The sphere is far smaller than the wavelength, and a value for a range is a mean over photon energy.", "These are the figures of the magnetic order that is given, and can change much with that order. The plasma energy and colour can be far off if the moments are false. Its magnetic order, with its orbitals, has less symmetry than the structure, and so adds to any difference between polarisations. Domains, or warmth, would average that part out.", "The lowest plasmon is taken as the first energy at which ε₁ rises through zero with an ε₂ under 2, or under 5 if that zero is sharp.", "The remaining notes are on the crystal's structure and ground state.", "r²SCAN can give a metal moments that are too large, or that the real one lacks, and can choose the wrong order."], "caution": "The crystal's structure or ground state is in some doubt; see the notes after the results.", "values": {"unscreened_plasma_energy_of_free_electrons_eV": 5.75, "polarisation_of_plasmon_and_onset": "along c", "lowest_plasmon_eV": null, "interband_onset_eV": null, "reflectance_percent": {"450 nm": 59, "550 nm": 59, "633 nm": 58, "650 nm": 58}, "permittivity_at_633_nm": {"ε1": -2.8, "ε2": 23}, "interband_ε2": {"0.5 eV": 36, "0.75 eV": 30, "1 eV": 23, "1.25 eV": 23, "1.5 eV": 25, "2 eV": 22, "3 eV": 11, "5 eV": 6.3}, "plasmonic_quality_−ε1/ε2_at_633_nm": 0.12, "colour_CIELAB": {"L*": 81, "a*": -1, "b*": 0, "C*": 1}, "sunlight_absorbed_by_an_opaque_piece_percent": 38, "daylight_through_a_10_nm_film_percent": 20, "width_of_hyperbolic_range_eV": null, "absorption_of_a_small_sphere_in_water_um2_per_um3": {"400 to 700 nm": 16, "700 to 1350 nm": 5.3}, "mean_interband_ε2_from_800_to_2500_nm": 27}, "structure": {"cell": {"a": 4.018, "c": 7.56}, "sites": [["Pt", "4d", 0, 0.5, 0.25], ["Ni", "2a", 0, 0, 0], ["In", "2b", 0, 0, 0.5]], "relaxed_in": "r²SCAN", "starting_structure": "a calculated one from the Alexandria database"}, "ground_state": {"method": "r²SCAN", "program": "dft", "energy_above_hull_meV_per_atom": 45, "magnetic_order": "ferromagnetic", "kind_of_order_is_decided_in_this_method": false}, "notes_on_the_results": {"notes": ["The free electrons' plasma energy is 5.75 eV (5.3 across c and 6.5 along c). The plasmon is given for light polarised along c, where the crystal conducts best. That polarisation's ε₁ first rises through zero at 2.05 eV, but with an ε₂ of 17 that is too damped to count as a plasmon. That polarisation has no plasmon up to 24 eV.", "For light polarised along c, the ε₂ of the transitions between bands is already over 1 at 0.3 eV, the lowest energy that is looked at, so no onset is given.", "At 633 nm, depending on the polarisation, the reflectance runs from 53 to 62%, a contrast of 10 points by the unrounded values.", "The absorption of a small sphere of it in water has no strong, clear peak between 0.5 and 5 eV, but rises to 56 μm² per μm³ by 5 eV. The sphere's plasmon needs ε₁ near −3.5 and a small ε₂.", "From 1.08 eV to 1.86 eV, ε₁ is negative for one polarisation and positive for another, and that is the widest of several such stretches. But to count as hyperbolic it has to be larger in size than ε₂ in both, and no such range is 0.05 eV wide. Within that stretch it comes nearest at 1.40 eV, where ε is 3.1 + 27i across c and −11 + 20i along c.", "The order of its spins splits polarisations that the structure makes alike, so its contrast between polarisations and any hyperbolic range may owe something to that order, and aren't given as values.", "The remaining notes are on the crystal's structure and ground state.", "The magnetic order is undecided, since the lowest states are too close to rank with confidence.", "A distortion to a lower symmetry strains the crystal by up to 0.2% and shifts atoms by up to 0.02 Å, which is averaged out in the structure that is given."]}, "run_times": {"this_property": ["r²SCAN single point with independent-particle optics (4 atoms, 3,456 k-points, 70 bands, k·p interpolation between the k-points, spin-polarised): 3.4 min on 16 vCPUs (Intel Xeon)."]}}